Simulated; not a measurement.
{"formula": "Ba2DyCu3O7", "space_group": "Pmmm", "property": "relaxed structure and formation energy", "method": {"name": "r²SCAN", "program": "our DFT code", "known_error": "On compounds of trivalent lanthanides with 4f in the core in our tests, it missed measured volumes by 1.5% and five formation enthalpies by 0.1 eV per atom on average. Its competing phases and elements may have used any of our builds. Put on one zero, their energies agreed within 0.13 meV per atom in nine of ten, but about one magnetic run in fifty ended in another state."}, "notes": ["A learned potential took the relaxation's first steps, and DFT finished it. No distortion of lower symmetry was looked for, except any that an order of spins or orbitals brings, so the crystal may be unstable against one.", "The hull is built from a list of measured and predicted phases of these elements, in the same method. Most of those were relaxed by a learned potential and then loosely by DFT, which in a few left the potential's cell as it was.", "The states at the Fermi level are averaged over about 0.1 eV.", "A label such as Cu1 counts that element's sites, in the structure's order.", "The formation energy is relative to bcc Ba, hcp Dy (taken without spin, though weak 5d moments would lower that metal by about 20 meV per atom in r²SCAN with 4f frozen), fcc Cu and O₂ molecules.", "Our list of phases has no other structure of this formula, so none was compared.", "Dy is calculated as trivalent, with its 4f electrons held in the core, so their moment and levels are left out. Its PAW file is pslibrary's, regenerated with an added f projector that was set by agreement with VASP.", "Holding 4f in the core leaves false steps in formation energy from one lanthanide to the next. In our tests against measurement, and relative to La₂O₃, the sesquioxides in plain r²SCAN are bound too weakly by 0.4 eV for each Pr, 0.25 for Nd and 0.1 for Sm, and too strongly by up to 0.1 for Tb to Er and 0.2 for Tm. Gd's and Lu's, with 4f in the valence, are 0.15 and 0.2 too weak on that scale. The steps are smaller in alloys. The energy above the hull mostly cancels these steps. A frozen 4f shell overstates the lanthanides' contraction.", "Without a U, r²SCAN can turn an insulating oxide or halide with moments into a metal.", "r²SCAN can give a metal moments that are too large, or that the real one lacks, and can choose the wrong order."], "structure": {"cell": {"a": 3.818, "b": 3.866, "c": 11.631}, "sites": [["Ba", "2q", 0, 0, 0.3178], ["Dy", "1a", 0, 0, 0], ["Cu", "1h", 0.5, 0.5, 0.5], ["Cu", "2t", 0.5, 0.5, 0.1449], ["O", "1d", 0.5, 0, 0.5], ["O", "2r", 0, 0.5, 0.1218], ["O", "2s", 0.5, 0, 0.1221], ["O", "2t", 0.5, 0.5, 0.341]], "relaxed_in": "r²SCAN", "before_relaxation": {"source": "a calculated one from the Materials Project", "space_group": "Pmmm", "cell": {"a": 3.838, "b": 3.946, "c": 11.786}, "sites": [["Ba", "2q", 0, 0, 0.3184], ["Dy", "1a", 0, 0, 0], ["Cu", "1h", 0.5, 0.5, 0.5], ["Cu", "2t", 0.5, 0.5, 0.1461], ["O", "1d", 0.5, 0, 0.5], ["O", "2r", 0, 0.5, 0.12], ["O", "2s", 0.5, 0, 0.1212], ["O", "2t", 0.5, 0.5, 0.3393]]}}, "values": {"formation_energy_eV_per_atom": -2.068, "energy_above_hull_meV_per_atom": 9, "band_gap_eV": 0.0, "states_at_fermi_level_per_eV_per_atom": 0.19, "unenhanced_sommerfeld_coefficient_mJ_per_K2_per_mol_of_atoms": 0.46, "density_g_per_cm3": 7.16, "volume_Å3_per_atom": 13.21, "magnetic_order_without_4f_moments": "antiferromagnetic", "kind_of_order_is_decided_in_this_method": true, "net_moment_without_4f_moments_μB_per_formula_unit": 0.0, "dimensions_of_bonding": 3, "is_polar": false, "nearest_neighbours_Å": {"Cu–O": 1.85, "Dy–O": 2.38, "Ba–O": 2.73}, "neighbours": {"Ba": "10 O at 2.73 to 2.99 Å", "Dy": "8 O (4 at 2.38 and 4 at 2.40 Å) [DyO₈ cube]", "Cu1": "4 O (2 at 1.85 and 2 at 1.93 Å) [CuO₄ square]", "Cu2": "5 O (2 at 1.93, 2 at 1.95 and 1 at 2.28 Å) [CuO₅ square pyramid]", "O1": "2 Cu at 1.93 Å (180° apart) and 4 Ba at 2.85 Å", "O2 and O3": "2 Cu at 1.93 to 1.95 Å (164° apart), 2 Dy at 2.38 to 2.40 Å and 2 Ba at 2.97 to 2.99 Å", "O4": "2 Cu at 1.85 and 2.28 Å (180° apart) and 4 Ba at 2.73 Å"}, "shortest_distances_of_other_pairs_Å": {"Dy–Cu": 3.2, "Cu–Cu": 3.37, "Ba–Cu": 3.38, "Ba–Dy": 3.7, "Ba–Ba": 3.82, "Dy–Dy": 3.82}, "lowest_mixture_of_other_formulas": [{"formula": "Ba2DyCu4O8", "space_group": "Cmmm", "share_of_atoms": 0.513, "formation_energy_eV_per_atom": -1.908, "structure_is_from": "the Materials Project"}, {"formula": "Ba2Cu3O6", "space_group": "P2/m", "share_of_atoms": 0.188, "formation_energy_eV_per_atom": -1.609, "structure_is_from": "Alexandria"}, {"formula": "BaDy2CuO5", "space_group": "Pnma", "share_of_atoms": 0.154, "formation_energy_eV_per_atom": -3.02, "structure_is_from": "the Materials Project"}, {"formula": "Ba4DyCu3O9", "space_group": "Pm-3n", "share_of_atoms": 0.145, "formation_energy_eV_per_atom": -2.279, "structure_is_from": "Alexandria"}], "energy_above_that_mixture_meV_per_atom": 9}, "notes_on_the_results": {"notes": ["Through its 10 O, Ba shares faces with 4 Ba, 1 Dy and 4 Cu, edges with 1 Ba and 4 Cu, and corners with 6 Ba and 4 Dy. Through its 8 O, Dy shares faces with 2 Ba, edges with 4 Dy and 8 Cu, and corners with 8 Ba. Through its 4 O, Cu1 shares edges with 8 Ba, and corners with 4 Cu (Cu–O–Cu 180°). Through its 5 O, Cu2 shares faces with 4 Ba, edges with 4 Dy, and corners with 5 Cu (Cu–O–Cu 164 to 180°).", "The relaxed crystal is itself among the listed phases, one from the Materials Project, and the Materials Project or the COD lists a sample in its space group."]}, "run_times": {"relaxation_and_ground_state": ["The learned potential PET-OMat, first guess at the structure, which DFT may not use (13 atoms): 10 s on 4 vCPUs (AMD EPYC).", "Our DFT code, r²SCAN single point, 6 runs (13 atoms): from 16 s (144 k-points, light settings) to 36 s (144 k-points, spin-polarised, light settings) on 4 vCPUs (AMD EPYC), summing to 2.3 min.", "Our DFT code, r²SCAN single point, 10 runs (spin-polarised): from 13 s (26 atoms, 72 k-points, light settings) to 40 s (26 atoms, 243 k-points) on 16 vCPUs (AMD EPYC), summing to 4.5 min.", "Our DFT code, r²SCAN relaxation, 4 runs (5 steps): from 23 s (13 atoms, 240 k-points, spin-polarised) to 38 s (26 atoms, 135 k-points, spin-polarised) on 16 vCPUs (AMD EPYC), summing to 1.8 min.", "Our DFT code, r²SCAN single point with band energies (26 atoms, 243 k-points, bands at 110 k-points, spin-polarised): 68 s on 16 vCPUs (AMD EPYC).", "Together these used 2.1 vCPU-hours."]}}